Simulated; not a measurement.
{"formula": "Ba4InSbO8", "space_group": "Cmmm", "property": "spin–orbit splittings at the band edges", "method": {"name": "r²SCAN with spin–orbit coupling", "program": "dft", "known_error": "In our tests on 11 semiconductors with no atom heavier than tellurium, r²SCAN's split-off energies were typically 5% under the measured ones (in Carrier and Wei, arXiv:cond-mat/0403409), while its gaps are usually too narrow, and its spin splittings have had only one test against measurement (Sakano et al., arXiv:1205.3005)."}, "notes": ["The bands, and so the gap, were made self-consistent with spin–orbit coupling, with no atom moved.", "The crystal has an inversion, which with time reversal keeps every level twofold, so no band's spins are split.", "Coordinates of k are in the reciprocal axes of the conventional cell.", "The remaining notes are on the crystal's structure and ground state.", "The gap in r²SCAN is typically 20 to 30% too narrow, by our tests."], "structure": {"cell": {"a": 5.903, "b": 13.291, "c": 5.919}, "sites": [["Ba", "4i", 0, 0.3538, 0], ["Ba", "4j", 0, 0.1457, 0.5], ["In", "2a", 0, 0, 0], ["Sb", "2c", 0.5, 0, 0.5], ["O", "4i", 0, 0.1598, 0], ["O", "4j", 0, 0.348, 0.5], ["O", "8o", 0.2608, 0, 0.2641]], "relaxed_in": "r²SCAN", "starting_structure": "a calculated one from the Materials Project"}, "values": {"r²SCAN_gap_without_the_coupling_eV": 3.36, "r²SCAN_gap_with_the_coupling_eV": 3.36, "valence_top_at": "zone-boundary point k = (0, 1, 0)", "conduction_bottom_at": "Γ", "valence_spin_splitting_meV": 0, "valence_spin_splitting_coefficient_α_eV_Å": 0, "conduction_spin_splitting_meV": 0, "conduction_spin_splitting_coefficient_α_eV_Å": 0}, "ground_state": {"method": "r²SCAN", "program": "dft", "energy_above_hull_meV_per_atom": 0, "magnetic_order": "none"}, "notes_on_the_results": {"notes": ["Without the coupling, neither edge is a threefold level that lies clear of the other bands, so no split-off energy is given."]}, "run_times": {"this_property": ["r²SCAN+SOC single point with band energies (14 atoms, 36 k-points, with a search for the band edges over many further k-points): 13 s on 16 vCPUs (AMD EPYC)."]}}